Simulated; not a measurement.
{"formula": "C6H4N2S3", "space_group": "Cc", "property": "relaxed structure and formation energy", "method": {"name": "r²SCAN+rVV10", "program": "dft", "known_error": "On molecular and organic crystals with hydrogen in our tests, none with a Hubbard U, it put 14 formation energies 0.1 eV per atom below their measured enthalpies, and made volumes 5% too small, on average. Its competing phases and elements may have used any of our builds. Put on one zero, their energies agreed within 0.13 meV per atom in nine of ten, but about one magnetic run in fifty ended in another state."}, "notes": ["A learned potential took the relaxation's first steps, and DFT finished it. No distortion of lower symmetry was looked for, except any that an order of spins or orbitals brings, so the crystal may be unstable against one.", "The hull is built from a list of measured and predicted phases of these elements, in the same method. Most of those were relaxed by a learned potential and then loosely by DFT, which in a few left the potential's cell as it was.", "The formation energy leaves out zero-point energy, which matters with so much hydrogen.", "The cohesive energy is relative to free atoms, and not to free molecules.", "An organic compound can lie far above the hull and still keep, since its bonds change only over high barriers.", "A label such as C1 counts that element's sites, in the structure's order.", "The formation energy is relative to graphite, H₂ molecules, N₂ molecules and orthorhombic S₈.", "Our list of phases has no other structure of this formula, so none was compared.", "In a crystal of molecules, the gap in r²SCAN+rVV10 was typically 35 to 45% narrower than by G₀W₀ in our tests."], "values": {"formation_energy_eV_per_atom": 0.135, "energy_above_hull_meV_per_atom": 288, "cohesive_energy_eV_per_atom": 4.83, "band_gap_eV": 3.08, "gap_is_direct": false, "least_direct_gap_eV": 3.11, "density_g_per_cm3": 1.76, "volume_Å3_per_atom": 12.6, "magnetic_order": "none", "dimensions_of_bonding": 0, "is_polar": true, "nearest_neighbours_Å": {"C–H": 1.08, "C–N": 1.31, "C–S": 1.7}, "neighbours": {"C1 and C3": "1 N at 1.31 Å and 2 S at 1.73 to 1.76 Å", "C2 and C5": "1 H at 1.08 Å, 1 C at 1.36 to 1.37 Å and 1 N at 1.36 to 1.37 Å (C–C–N 116°)", "C4 and C6": "1 H at 1.08 Å, 1 C at 1.36 to 1.37 Å and 1 S at 1.70 to 1.71 Å (C–C–S 109 to 110°)", "H1, H2, H3 and H4": "1 C at 1.08 Å", "N1 and N2": "2 C at 1.31 to 1.37 Å (110 to 111° apart)", "S1, S2 and S3": "2 C at 1.70 to 1.76 Å (89 to 102° apart)"}, "lowest_mixture_of_other_formulas": [{"formula": "(NH4)2S5", "space_group": "P2_1/c", "share_of_atoms": 0.5, "formation_energy_eV_per_atom": -0.3, "structure_is_from": "the Materials Project"}, {"formula": "C", "share_of_atoms": 0.4}, {"formula": "N2", "space_group": "P4_2/mnm", "share_of_atoms": 0.067, "formation_energy_eV_per_atom": -0.047, "structure_is_from": "the Materials Project"}, {"formula": "S", "share_of_atoms": 0.033}], "energy_above_that_mixture_meV_per_atom": 288}, "measured": ["The calculation began from the structure of COD 7048509 (doi:10.1039/c8dt04588g).", "Measured: volume 12.97 Å³/atom (100 K, diffraction)."], "structure": {"cell": {"a": 5.164, "b": 13.592, "c": 10.793, "beta": 93.84}, "sites": [["C", "4a", 0, 0.0081, 0], ["C", "4a", 0.0406, 0.2687, 0.692], ["C", "4a", 0.0914, 0.1544, 0.8353], ["C", "4a", 0.1588, 0.4053, 0.0738], ["C", "4a", 0.2209, 0.4876, 0.1427], ["C", "4a", 0.3256, 0.2103, 0.2537], ["H", "4a", 0.0159, 0.3502, 0.0926], ["H", "4a", 0.0965, 0.3074, 0.6105], ["H", "4a", 0.126, 0.4909, 0.725], ["H", "4a", 0.1753, 0.1569, 0.2294], ["N", "4a", 0.1902, 0.1921, 0.7378], ["N", "4a", 0.4143, 0.4552, 0.6017], ["S", "4a", 0.2513, 0.0585, 0.9184], ["S", "4a", 0.3097, 0.7113, 0.8775], ["S", "4a", 0.3481, 0.4, 0.951]], "relaxed_in": "r²SCAN+rVV10", "before_relaxation": {"source": "a measured one from the Crystallography Open Database", "space_group": "Cc", "cell": {"a": 5.195, "b": 13.717, "c": 10.934, "beta": 93.1}, "sites": [["C", "4a", 0, 0.0101, 0], ["C", "4a", 0.0412, 0.267, 0.6929], ["C", "4a", 0.0936, 0.1547, 0.8362], ["C", "4a", 0.1612, 0.4081, 0.0739], ["C", "4a", 0.2235, 0.4889, 0.1418], ["C", "4a", 0.3284, 0.2122, 0.2543], ["H", "4a", 0.0327, 0.3617, 0.092], ["H", "4a", 0.084, 0.3027, 0.6223], ["H", "4a", 0.1378, 0.4955, 0.7138], ["H", "4a", 0.2063, 0.1628, 0.2324], ["N", "4a", 0.1927, 0.191, 0.7386], ["N", "4a", 0.4168, 0.4535, 0.6005], ["S", "4a", 0.2532, 0.0603, 0.919], ["S", "4a", 0.3129, 0.7109, 0.8782], ["S", "4a", 0.351, 0.4033, 0.9508]]}}, "notes_on_the_results": {"notes": ["The strongest bonds, judged by their lengths, form separate C₆H₄N₂S₃ groups, and the shortest contact between those is H–N at 2.41 Å. Between atoms other than H it is C–C at 3.28 Å.", "No moments survive from a start with parallel spins.", "The band gap is indirect, from a point near k = (0.28, 0, −0.33) to a point near k = (0.52, 0, 0.37). The least direct gap lies at the zone-boundary point k = (0.5, 0.5, −0.5). Here k is in the reciprocal axes of the conventional cell."]}, "run_times": {"relaxation_and_ground_state": ["The learned potential PET-MAD, first guess at the structure, which DFT may not use (30 atoms): 28 s on 4 vCPUs (AMD EPYC).", "r²SCAN+rVV10 single point (30 atoms, 24 k-points, spin-polarised): 11 s on 16 vCPUs (AMD EPYC).", "r²SCAN+rVV10 relaxation, 2 runs (30 atoms): 17 s (108 k-points, 2 steps) and 24 s (24 k-points, 13 steps) on 16 vCPUs (AMD EPYC).", "r²SCAN+rVV10 single point with band energies, 2 runs (30 atoms, 30 k-points): 13 s (bands at 42 k-points) and 16 s (bands at 68 k-points) on 16 vCPUs (AMD EPYC).", "Together these used 23 vCPU-minutes."]}}